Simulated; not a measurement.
{"formula": "CaMg(CO3)2", "space_group": "R-3", "property": "relaxed structure and ground state", "method": {"name": "r²SCAN", "program": "VASP 6.6.1", "in_general": "The crystal is relaxed with density functional theory in VASP, a plane-wave PAW code, using r²SCAN, a meta-GGA functional, with spin. DFT starts from a learned potential's guess (PET-MAD or PET-OMat) where that lies near the starting structure, and from the starting structure too where the guess goes far. A few collinear magnetic orders are tried wherever a moment survives, and the relaxation keeps the starting symmetry unless such an order lowers it. All this is at 0 K, for perfectly ordered crystals, without zero-point energy, spin–orbit coupling, a Hubbard U or long-range dispersion forces. VASP gives the energies, forces and stresses, and our own optimiser moves the atoms and the cell, with the stress corrected for the finite cutoff."}, "structure": {"cell": {"a": 4.803, "c": 15.915}, "sites": [["Ca", "3a", 0, 0, 0], ["Mg", "3b", 0, 0, 0.5], ["C", "6c", 0, 0, 0.2426], ["O", "18f", 0.0348, 0.2832, 0.2436]], "relaxed_in": "r²SCAN", "starting_structure": "a measured one from the Crystallography Open Database", "before_relaxation": {"space_group": "R-3", "cell": {"a": 4.807, "c": 16.002}, "sites": [["Ca", "3a", 0, 0, 0], ["Mg", "3b", 0, 0, 0.5], ["C", "6c", 0, 0, 0.2429], ["O", "18f", 0.0354, 0.2834, 0.2439]]}}, "values": {"volume_Å3_per_atom": 10.6, "density_g_per_cm3": 2.89, "formation_energy_eV_per_atom": -2.331, "cohesive_energy_eV_per_atom": 5.92, "band_gap_eV": 5.83, "least_direct_gap_eV": 6.21, "magnetic_order": "none"}, "measured": ["Measured at 297 K: a = 4.807 Å and c = 16.002 Å (Reeder and Markgraf, American Mineralogist 71, 795, 1986; COD 9001004). The relaxed volume is 0.7% smaller. In the measured cell, the relaxed fractional coordinates put every atom within 0.01 Å of its measured place."], "notes_on_the_results": {"notes": ["Relaxed CaMg(CO₃)₂: space group R-3, 10 atoms in the primitive cell, 10.60 Å³ per atom, 2.89 g/cm³", "Neighbours: Ca has 6 O at 2.38 Å [CaO₆ octahedron]. Mg has 6 O at 2.08 Å [MgO₆ octahedron]. C has 3 O at 1.29 Å. O has 1 C at 1.29 Å, 1 Mg at 2.08 Å and 1 Ca at 2.38 Å. The shortest Ca–Mg distance is 3.84 Å.", "Formation energy: −2.331 eV per atom, from fcc Ca (space group Fm-3m), hcp Mg (space group P6_3/mmc), graphite (space group P6_3/mmc) and O₂ molecules.", "Cohesive energy: 5.92 eV per atom, from free atoms. The elements' own are Ca 2.09, Mg 1.71, C 7.61, O 2.81.", "Magnetism: no moments survive from a start with parallel spins.", "Band gap (r²SCAN): 5.83 eV, indirect, from a point near k = (0.47, 0.09, 0.11) to a point near k = (0, 0, 1.2). The least direct gap is 6.21 eV, at the zone-boundary point k = (0, 0.5, 1). Here k is in the reciprocal axes of the conventional cell."]}, "run_times": {"this_calculation": ["VASP, r²SCAN single point, 2 runs (10 atoms): 70 s (4×4×4 k-mesh, spin-polarised, light settings) and 76 s (200 k-points) on 4 vCPUs (Intel Xeon).", "The learned potential PET-OMat, finite-difference Hessian to precondition DFT's relaxation (10 atoms): 9 s on 4 vCPUs (Intel Xeon).", "VASP, r²SCAN relaxation (10 atoms, 4×4×4 k-mesh, 2 steps): 78 s on 4 vCPUs (Intel Xeon).", "VASP, r²SCAN single point with band energies (10 atoms, 98 k-points, bands at 231 k-points): 5.2 min on 4 vCPUs (Intel Xeon).", "Together these used 36 vCPU-minutes."]}}